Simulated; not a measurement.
{"formula": "CsNbO(SO4)2", "space_group": "Pnma", "property": "refractive index and optical absorption", "method": {"name": "r²SCAN by independent particles, moved to HSE06's gap, without excitons, local fields, phonons or spin–orbit coupling", "program": "dft", "known_error": "In our tests on 54 crystals with direct gaps over 1.2 eV, it missed the refractive index measured below the gap by 3% on average, while Abbe numbers were about a quarter too high, and absorption near the edge was often only half the measured."}, "notes": ["The onsets share the error of HSE06's gap. In our tests on 35 oxides of early transition metals to which it gave over 4 eV, HSE06's gap was always wider than the measured one, mostly an edge of absorption, by 1.0 eV on average.", "The remaining notes are on the crystal's structure and ground state.", "In a wide-gap oxide of Ti, V, Nb, Ta, Mo or W, the gap in r²SCAN is typically 0 to 15% below the measured edge of absorption, by our tests."], "values": {"refractive_index_at_long_wavelengths": 1.69, "electronic_permittivity": 2.84, "refractive_index_at_589_nm": 1.71, "refractive_index_at_589_nm_by_polarisation": {"along a": 1.69, "along b": 1.71, "along c": 1.73}, "birefringence_at_long_wavelengths": 0.04, "birefringence_at_589_nm": 0.039, "abbe_number": 40, "onset_of_direct_absorption_at_1_per_μm_eV": 4.74, "onset_above_band_gap_eV": 0.14, "onset_of_direct_absorption_at_10_per_μm_eV": 5.17, "direct_absorption_at_589_nm_per_μm": 0, "efficiency_of_an_ideal_solar_cell_0.5_μm_thick_by_direct_absorption_percent": 0.0}, "structure": {"cell": {"a": 17.823, "b": 5.216, "c": 8.932}, "sites": [["Cs", "4c", 0.072, 0.25, 0.1535], ["Nb", "4c", 0.3151, 0.25, 0.0597], ["S", "4c", 0.0682, 0.25, 0.6267], ["S", "4c", 0.2979, 0.25, 0.4539], ["O", "4c", 0.0153, 0.25, 0.7485], ["O", "4c", 0.0394, 0.25, 0.477], ["O", "4c", 0.2649, 0.25, 0.3041], ["O", "4c", 0.3471, 0.25, 0.8809], ["O", "4c", 0.3785, 0.25, 0.4598], ["O", "8d", 0.1211, 0.0227, 0.6496], ["O", "8d", 0.2311, 0.5198, 0.0384]], "relaxed_in": "r²SCAN", "starting_structure": "a calculated one from the Materials Project"}, "ground_state": {"method": "r²SCAN", "program": "dft", "energy_above_hull_meV_per_atom": 0, "magnetic_order": "none"}, "notes_on_the_results": {"notes": ["Every transition is moved up by 1.20 eV, which makes the least direct gap 4.60 eV, as in HSE06. That is also its band gap.", "The transition across r²SCAN's least direct gap, at Γ, is weak: its Kane energy 2|p|²/m is 0.03 eV, as a mean over polarisations (0.09 along a, 0.00 along b and 0.00 along c). Several states lie at each end, and the Kane energy is summed over those at one end. The first transition at that point whose mean Kane energy is 1 eV or more lies 0.68 eV higher.", "Some polarisation reaches 1 per μm at 4.61 eV, and at 5.05 eV all of them do, a spread of 0.44 eV. By axis, it is first reached at 4.61 eV along a, 4.69 eV along b and 5.05 eV along c. In between, the strongest absorption falls back to 1.1 per μm, at 4.69 eV.", "Up to 12 eV, the mean ε₂, smoothed by 0.1 eV, has peaks of 1.2 at 5.6 eV, 1.1 at 6.6 eV, 3.0 at 8.0 eV and 3.3 at 11.1 eV."]}, "run_times": {"this_property": ["HSE06 single point with band energies (52 atoms, 8 k-points, bands at 5 k-points): 35 s on 32 vCPUs (AMD EPYC).", "r²SCAN single point with independent-particle optics (52 atoms, 24 k-points, 12-point k-mesh for the optics, 365 bands, k·p interpolation between the k-points): 69 s on 16 vCPUs (AMD EPYC).", "r²SCAN single point with independent-particle optics (52 atoms, 24 k-points, 1 k-point for the optics, 105 empty bands): 41 s on 16 vCPUs (AMD EPYC).", "Together these used 48 vCPU-minutes."]}}